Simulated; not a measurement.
{"formula": "WO2", "space_group": "Fm-3m", "property": "Raman spectrum", "method": {"name": "harmonic modes at Γ, from force constants by displacements in r²SCAN+U", "program": "The DFT code, with our own scripts for the modes and their symmetries", "known_error": "In our tests on 11 magnets with a gap, ten of them with a U, half of 62 measured Raman lines were met within 1.2%, and nine in ten within 3.8%."}, "notes": ["Scattering by magnons is left out.", "The values leave out spin–orbit coupling.", "The remaining notes are on the crystal's structure and ground state.", "The gap in r²SCAN+U may be too narrow, but a U on Mo or W can also open a gap in a crystal that is really a metal.", "The magnetic orders were compared without spin–orbit coupling, which is strong on W, and can change which is lowest.", "r²SCAN+U can choose the wrong magnetic order, or give one to a crystal that really has none."], "caution": "The crystal's structure or ground state is in some doubt; see the notes after the results.", "structure": {"cell": {"a": 4.956}, "sites": [["W", "4a", 0, 0, 0], ["O", "8c", 0.25, 0.25, 0.25]], "relaxed_in": "r²SCAN+U (U = 3 eV on W)", "starting_structure": "a calculated one from the Alexandria database"}, "values": {"lines_allowed_by_symmetry": 1, "strongest_line_cm-1": 625, "strongest_line_percent_of_area": null, "strongest_line_efficiency_1e-9_per_cm_per_sr": null, "total_efficiency_1e-9_per_cm_per_sr": null, "lines": [{"frequency_cm-1": 625, "symmetry": "T2g", "kinetic_energy_and_motion": "O 100%"}], "optical_modes_by_where_symmetry_allows_them": {"Raman": "T2g", "infrared": "T1u"}}, "ground_state": {"method": "r²SCAN+U", "program": "dft", "energy_above_hull_meV_per_atom": 0, "magnetic_order": "ferromagnetic"}, "notes_on_the_results": {"notes": ["The lines' areas aren't calculated. The DFT code gives a magnet's only in a GGA, and in PBEsol without a U this one has no gap, or almost none.", "A separate calculation of its harmonic spectrum, by frozen waves, found no imaginary mode at its own wavevectors.", "The remaining notes are on the crystal's structure and ground state.", "One compound that might be among its lowest competing phases, W₈O₂₁ (from the Materials Project, space group Pbam, with 116 atoms in its primitive cell), went uncalculated, so the energy above the hull may be too low.", "The lowest calculated mixture of competing phases rests on the fitted energy of W, with which that metal's compounds are usually off by 0.1 eV for each of its atoms, and seldom by over 0.3. Alloys and other metal-rich compounds of W are left out in r²SCAN+U, and one of them might lower the mixture.", "A U works against bonds between atoms of Mo or W, and favours moments in their place. In this crystal, atoms of Mo or W have moments, and their polyhedra share edges or faces. Not all such neighbours really bond. But if these do, their moments, their couplings and the gap may be false, and a form with shorter bonds may be more stable. An oxide may also seem much more stable than it is: of 36 with such moments, the U lowered the energy above the hull in 28, and by over 100 meV per atom in 11."]}, "run_times": {"this_property": ["r²SCAN+U finite-difference Γ-point phonons with their ground state (3 atoms, 7×7×7 k-mesh, spin-polarised): 18 s on 4 vCPUs (Intel Xeon).", "PBEsol single point (3 atoms, 7×7×7 k-mesh, spin-polarised): 5 s on 4 vCPUs (Intel Xeon).", "Together these used 92 vCPU-seconds."]}}